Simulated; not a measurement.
{"step": "CH2CH* + O* → CH2C* + OH*", "face": "Mo(110)", "about": "Part of a network of reactions for the thermal atomic layer deposition of Mo on itself. The slab was cut from the crystal at rev-vdW-DF2's lattice (a = 3.149 Å), and is 6.7 Å thick, with its lowest 50% of atoms held. In rev-vdW-DF2's tests of this slab with Cl, CO and an adatom, a finer k-mesh than the energies' moved an energy of adsorption by up to 0.03 eV (1.5%), a wider cell (where the site was the same) by 0.02 eV (0.8%), and more held layers by 0.02 eV (0.9%), where the percentages are of those energies' mean size. ", "method": "Plane-wave PAW DFT in our DFT code. rev-vdW-DF2 made the structures and vibrations, from starts that learned potentials proposed, and r²SCAN+rVV10, optB88-vdW and RPBE are single points on those structures. optB88-vdW is close kin to rev-vdW-DF2, so their agreement shows little, and RPBE has no dispersion, so it binds large fragments too weakly. A star marks what is adsorbed. Each fragment is alone in its cell on a clean face, where a film that grows is crowded and rough. Energies are electronic, with no zero-point energy unless they say so. The slab is Mo64, with its lowest 32 atoms held, in a cell of 1.12 nm² by 22.5 Å, with a dipole correction. Its k-mesh is 2×2 shifted for structures and 3×3 for energies, which are extrapolated from a Gaussian smearing of 0.2 eV. Each energy had a search for lower electronic states. rev-vdW-DF2's also tested for a magnet, and the other methods have spin only where it found one. Wavenumbers are with the slab held still, so by the reduced mass the stretch of a bond to one of its atoms is too low, by up to about half where that atom is much the lighter. Reactants and products are each at their lowest found, and apart, from runs that aren't among those timed here. Atoms count as bonded within 1.22 times the sum of their covalent radii plus 0.1 Å, and hollows of different stacking aren't told apart.", "search": "The learned potential PET-MAD began 18 scans and 40 guesses with the bonds half made, and refined the lowest, which it also tried at 24 other places. Another learned potential climbed from 32 copies of the lowest tops. DFT tried 2 of the lowest paths, and a lower one may exist. Moves between sites and conformers are taken to be faster than the step. One calculator jumped between all these structures, which is the likely cause of any warning on its trajectory's energy.", "known_errors": ["Against 15 barriers of small molecules on Ru, Rh, Ir and NiAl, derived from measurements (three are those of functionals that match molecular beams, one of them RPBE), the mean absolute error was 0.41 eV (46% of the mean size) in rev-vdW-DF2, 0.50 (55%) in r²SCAN+rVV10, 0.35 (39%) in optB88-vdW and 0.16 (18%) in RPBE. On average rev-vdW-DF2 put the 7 from the gas 0.56 eV (77%) too low, the 5 splittings on the surface 0.29 eV (31%) too low and the 3 recombinations 0.28 eV (22%) too high. In rev-vdW-DF2, 29 differences between them of over 0.2 eV (0.87 on average) were 58% off, and 86% had the right sign. So rev-vdW-DF2 missed our pass mark (0.2 eV and 25%, with differences under 50% off and 85% right in sign). RPBE met it. Trends between faces are barely tested. No measured case had a halogen, a precursor or a large ligand, or was on Mo or a silicide.", "A random 162 steps were searched again on PET-MAD alone, about three times as hard and from another seed. In rev-vdW-DF2 its top was over 0.1 eV lower (about 14% of a typical barrier) in 24, and that much higher in 11. Only 10 of the lower ones were converged saddles that lead to the products, and those were at most 0.5 eV lower.", "As a test of the program alone, VASP made r²SCAN+rVV10 single points on the same structures for 1099 steps of smaller fragments without spin. Its barriers differed from our DFT code's by a mean 0.004 eV (0.6% of their mean size), and by at most 0.03."], "outcome": "The top is a saddle that was converged on DFT's forces, with a negative curvature along its mode. DFT relaxations from its two sides gave the structures before and after it. Those could stop at 0.05 eV/Å, so either may be a shelf and no true minimum.", "top_above_the_reactants_eV": {"rev-vdW-DF2": 1.49, "r²SCAN+rVV10": 1.56, "optB88-vdW": 1.54, "RPBE": 1.51, "range": "0.07 eV, 5% of their mean size (0.07 eV without RPBE)"}, "reaction_energy_eV": {"rev-vdW-DF2": 0.9, "r²SCAN+rVV10": 0.89, "optB88-vdW": 0.9, "RPBE": 0.9, "range": "0.01 eV, 1% of their mean size (0.01 eV without RPBE)", "signs": "agree"}, "rates": {"about": "By transition-state theory, at kT/h over the highest in free energy of the top and the two sides, with no tunnelling, diffusion or count of equivalent paths. Where two fragments meet, a constant is per site, and is to be multiplied by both coverages. The adsorbate's atoms vibrate harmonically on a rigid slab, with imaginary modes and those under 50 cm⁻¹ raised to that, which understates the entropy of what is loosely bound.", "°C": [200, 300, 400], "forward": {"rev-vdW-DF2_zero_point_change_to_the_top_eV": -0.12, "rev-vdW-DF2_prefactor_over_the_top_at_300_°C_per_s": "8.9e+12", "log10_rate_constant_per_s": {"rev-vdW-DF2": [-1.7, 0.9, 2.8], "r²SCAN+rVV10": [-2.4, 0.3, 2.2], "optB88-vdW": [-2.2, 0.5, 2.4], "RPBE": [-1.9, 0.7, 2.6], "range": [0.7, 0.6, 0.6], "range_without_RPBE": [0.7, 0.6, 0.6]}}, "backward": {"rev-vdW-DF2_zero_point_change_to_the_top_eV": -0.14, "rev-vdW-DF2_prefactor_over_the_top_at_300_°C_per_s": "4.0e+12", "log10_rate_constant_per_s": {"rev-vdW-DF2": [7.9, 8.7, 9.3], "r²SCAN+rVV10": [7.0, 8.0, 8.7], "optB88-vdW": [7.2, 8.2, 8.9], "RPBE": [7.5, 8.4, 9.1], "range": [0.9, 0.7, 0.6], "range_without_RPBE": [0.9, 0.7, 0.6]}}}, "in_rev-vdW-DF2": {"apart": {"CH2CH*": "C to 3 Mo; C to 2 Mo; H to 1 Mo", "O*": "O to 3 Mo", "CH2C*": "C to 3 Mo; C to 2 Mo", "OH*": "O to 3 Mo"}, "along_the_path": {"before": {"eV_against_the_top_on_the_structures_mesh": -1.44, "parting_C1–H2_Å": 1.11, "forming_H2–O6_Å": 2.54, "bonded": "C to 3 Mo; C to 2 Mo; H to 1 Mo; O to 3 Mo"}, "top": {"eV_against_the_top_on_the_structures_mesh": 0.0, "parting_C1–H2_Å": 1.56, "forming_H2–O6_Å": 1.24, "bonded": "C to 3 Mo; H to 1 Mo; C to 2 Mo; O to 3 Mo"}, "after": {"eV_against_the_top_on_the_structures_mesh": -0.7, "parting_C1–H2_Å": 3.47, "forming_H2–O6_Å": 0.97, "bonded": "C to 4 Mo; C to 2 Mo; O to 3 Mo"}}, "at_the_top": {"bonds_to_the_slab_Å": {"C1–Mo(s)": [2.11, 2.16, 2.22], "H2–Mo(s)": [2.0], "C3–Mo(s)": [2.23, 2.59], "O6–Mo(s)": [2.1, 2.14, 2.21]}, "own_bonds_Å": {"C1–C3": 1.46, "C3–H4": 1.13, "C3–H5": 1.1, "H2–O6": 1.24}, "bader_charge_e": -1.85, "bader_charges_e": {"C1": -0.88, "H2": 0.42, "C3": -0.31, "H4": -0.02, "H5": 0.05, "O6": -1.11}, "work_function_eV": {"clean": 4.84, "with_it": 4.69}, "d_band_centre_of_the_bonded_atoms_when_clean_eV": -0.21, "largest_move_of_a_slab_atom_Å": 0.14, "wavenumbers_cm-1": "1548i 194 256 314 353 376 413 455 490 504 797 857 948 1112 1366 1417 2663 2969", "structure_Å": "C1 0.00 0.00 1.36; H2 -1.50 0.11 1.75; C3 1.32 -0.05 1.98; H4 1.73 -1.07 2.22; H5 1.62 0.65 2.78; O6 -2.70 0.16 1.41; Mo(s) -0.31 -1.55 -0.04; Mo(s) -1.26 1.21 0.10; Mo(s) 1.43 1.09 0.06; Mo(s) 2.47 -1.44 0.12; Mo(s) -3.03 -1.44 0.09; Mo(s) -4.02 1.17 0.07"}}, "run_times": ["a search for a fragment's poses with the learned potential PET-MAD (69 atoms): 136 s on 16 vCPUs (AMD EPYC).", "a search for a step's saddles with the learned potential PET-MAD (70 atoms): 887 s on 16 vCPUs (AMD EPYC).", "rev-vdW-DF2 search for a saddle and its ends in our DFT code, with the learned potential PET-MAD choosing the steps (70 atoms): 445 s on 16 vCPUs (AMD EPYC).", "rev-vdW-DF2 relaxation of a slab in our DFT code (64 atoms): 29 s on 16 vCPUs (AMD EPYC).", "rev-vdW-DF2 single point on a slab in our DFT code, with a search for lower electronic states, 3 runs (64 to 70 atoms): 19 to 383 s each on 16 vCPUs (AMD EPYC).", "r²SCAN+rVV10 single point on a slab in our DFT code, with a search for lower electronic states, 2 runs (64 to 70 atoms): 116 to 123 s each on 16 vCPUs (AMD EPYC).", "optB88-vdW single point on a slab in our DFT code, with a search for lower electronic states, 2 runs (64 to 70 atoms): 37 to 50 s each on 16 vCPUs (AMD EPYC).", "RPBE single point on a slab in our DFT code, with a search for lower electronic states, 2 runs (64 to 70 atoms): 32 to 37 s each on 16 vCPUs (AMD EPYC).", "searches for saddles and their ends with a learned potential, and not DFT (70 atoms): 15 s on one shared H100.", "rev-vdW-DF2 force constants of an adsorbate by finite differences in our DFT code (70 atoms): 396 s on 16 vCPUs (AMD EPYC)."]}